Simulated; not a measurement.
{"material": "amorphous Zr₅₀Al₂₈Hf₁₆Nb₆ oxide", "nominal_atomic_percent": {"Al": 9.69, "Hf": 5.54, "Nb": 2.08, "O": 65.4, "Zr": 17.3}, "how_its_cells_were_made": "The learned potential PET-MAD-S 1.6 cooled 6 melts of about 101 atoms (starting temperature 3400 to 3900 K) at 75 to 86 K/ps, with its pressure corrected to DFT's, to 45% of their starting temperature, and then to 300 K in a few ps. VASP, in r²SCAN+rVV10 without spin, then relaxed each glass's atoms and volume at 0 K. Springs kept the hot anions from pairing. So fast a quench leaves more disorder than a real glass has, and the composition may really crystallise or unmix.", "cell": "Number 2 of 6. One cell's values scatter about the glass's.", "atoms_in_the_cell": {"Al": 10, "Hf": 5, "Nb": 2, "O": 66, "Zr": 18}, "structure": {"method": "A learned potential's quench, last relaxed in r²SCAN+rVV10 by our DFT code.", "cubic_cell_side_angstrom": 10.453, "positions_angstrom": {"Al": [[2.54, 8.48, 1.1], [3.71, 9.34, 3.72], [4.03, 6.13, 2.12], [7.72, 4.15, 4.32], [5.95, 0.56, 9.1], [7.1, 5.07, 1.55], [8.68, 10.31, 3.58], [7.91, 6.09, 9.2], [0.74, 0.29, 1.81], [3.38, 9.43, 9.05]], "Hf": [[4.27, 6.36, 9.62], [1.01, 6.29, 9.52], [5.96, 1.08, 4.04], [0.68, 2.16, 9.42], [9.22, 9.47, 9.7]], "Nb": [[6.01, 3.76, 7.19], [6.32, 6.88, 4.69]], "O": [[8.1, 6.04, 0.5], [10.37, 0.56, 3.43], [4.45, 4.53, 6.35], [2.66, 9.56, 7.36], [0.59, 0.11, 9.03], [2.58, 8.46, 4.91], [9.65, 5.9, 5.77], [4.25, 0.46, 8.49], [0.43, 6.78, 3.34], [6.41, 8.04, 3.27], [9.2, 8.68, 3.18], [6.51, 10.28, 7.42], [1.64, 1.58, 0.96], [4.54, 10.3, 5.02], [9.99, 1.18, 6.13], [7.69, 0.36, 4.99], [3.54, 3.03, 0.71], [7.63, 2.85, 6.43], [9.36, 3.64, 4.74], [5.02, 5.79, 3.71], [9.54, 2.5, 8.25], [2.18, 5.76, 5.67], [3.22, 7.82, 2.6], [7.22, 3.45, 0.85], [10.34, 8.84, 5.54], [2.99, 4.76, 2.9], [7.87, 0.71, 9.49], [1.86, 0.54, 5.49], [7.55, 0.72, 2.48], [2.7, 5.95, 8.19], [0.87, 8.88, 1.66], [4.25, 8.0, 8.28], [2.9, 5.69, 0.59], [8.05, 8.66, 0.84], [4.24, 2.08, 3.21], [2.26, 2.12, 7.88], [5.01, 10.14, 2.6], [7.52, 7.73, 6.03], [9.95, 2.86, 0.53], [4.65, 4.38, 8.81], [6.07, 2.34, 8.53], [2.39, 10.35, 2.87], [5.26, 2.18, 5.91], [1.41, 4.09, 9.38], [9.68, 5.76, 8.41], [2.43, 7.86, 9.9], [8.16, 7.79, 8.58], [0.7, 3.77, 6.36], [4.91, 7.42, 0.88], [9.74, 0.26, 0.81], [6.16, 6.56, 8.95], [6.87, 5.07, 5.61], [10.2, 7.77, 10.17], [7.79, 5.49, 3.12], [6.41, 3.12, 3.77], [9.19, 9.68, 7.61], [3.39, 9.87, 0.36], [5.53, 1.26, 0.39], [0.9, 3.48, 3.22], [0.91, 7.76, 7.61], [0.39, 5.65, 0.96], [5.98, 9.29, 9.68], [7.47, 4.63, 8.2], [2.77, 2.89, 5.37], [5.0, 7.47, 5.95], [5.36, 5.06, 1.14]], "Zr": [[8.16, 0.97, 7.05], [9.21, 4.11, 7.0], [3.66, 1.12, 1.51], [6.25, 8.26, 7.7], [2.52, 4.08, 7.27], [8.32, 1.75, 0.77], [0.76, 2.12, 4.83], [3.63, 0.97, 6.54], [9.44, 7.52, 6.91], [0.72, 10.09, 6.99], [9.51, 7.27, 1.61], [5.34, 3.29, 10.39], [0.63, 5.18, 4.51], [1.7, 4.06, 1.35], [4.31, 3.83, 4.27], [2.88, 7.48, 6.66], [0.87, 8.73, 3.8], [6.1, 8.97, 1.21]]}}, "density": {"method": "The volume that VASP's r²SCAN+rVV10 gave after the learned potential's quench.", "known_error": "It was 4% from the measured density (root mean square) in 45 oxide glasses and dense films.", "g_per_cm3": 5.88}, "thermal_conductivity": {"method": "Calculated by the harmonic theory of Allen and Feldman, in r²SCAN+rVV10 without spin, by our plane-wave PAW DFT code. That relaxed the cell's atoms again at its volume, to 0.003 eV/Å, and found its force constants by perturbation theory, at 500 eV and Γ. They were interpolated to 4×4×4 wavevectors, with the long-ranged forces of the Born charges. A mode's diffusivity sums its couplings to the others by the heat flux, and we gave that sum's delta function a Gaussian's standard deviation of 1.2 meV, which is four spacings of the lower half of the modes. The modes have Bose–Einstein statistics, and the structure is frozen at every temperature. Anharmonicity, the long free paths of sound waves, any electrons' heat and a film's interfaces are left out.", "known_error": "It usually reads low, and it failed its check on films. For about 55 bulk oxide glasses at room temperature, it gave a median 0.8 of the measured value, and 0.65 to 1.1 for eight in ten. About a quarter of those were measured as diffusivities, which we multiplied by our own heat capacities. For 19 oxide and nitride films the median was 0.8 too, but that range was 0.5 to 1.6, and it predicted the changes between one laboratory's films no better than assuming none. In–Zn and In–Ga–Zn oxides read 0.45 to 0.75, and no oxide of Hf or Zr could be checked. Other temperatures are nearly unchecked, and the cold values can be much lower still, as Si₃N₄'s was at 100 K.", "at_300_k_w_per_m_k": 1.13, "along_x_y_and_z_at_300_k_w_per_m_k": [1.16, 1.1, 1.12], "by_temperature_w_per_m_k": {"100 K": 0.478, "150 K": 0.717, "200 K": 0.899, "250 K": 1.03, "300 K": 1.13, "400 K": 1.25, "500 K": 1.32, "600 K": 1.36}}, "dielectric_response": {"method": "Perturbation theory in r²SCAN+rVV10 by our DFT code, on a shifted 2×2×2 mesh, with the ions' part from the harmonic modes at Γ. One soft mode can dominate that part in a cell.", "known_error": "These weren't themselves checked against measurements. In 356 oxide cells both constants were a median 2% above those of a method in VASP, whose static constant erred by about 25% against measured oxides. That one was 1.6 to 1.8 times too high for five of nine films with much La or Zr, and only 0.4 to 0.6 of the four highest measured constants, those of Nb₂O₅, SrTa₂O₆, LaLuO₃ and a bismuth borate.", "electronic_dielectric_constant": 4.52, "static_dielectric_constant": 23.5, "mean_born_charges_e": {"Al": 3.07, "Hf": 5.12, "Nb": 6.03, "O": -2.44, "Zr": 5.16}}, "run_times": ["r²SCAN+rVV10 relaxation, perturbation theory with a field and Allen–Feldman sums in our DFT code (101 atoms): 538 s on 16 vCPUs (AMD EPYC)."]}